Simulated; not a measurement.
{"formula": "Pd3S8", "space_group": "R-3", "property": "Bader charges", "method": {"name": "r²SCAN, with Bader's analysis of the density", "program": "our DFT code", "known_error": "In our tests on over 100 crystals, our DFT code's and VASP's mean charges of an element differed by 0.01 e in the median, and by about 0.3 e at most, in perchlorates, where our DFT code's match a calculation with all the electrons."}, "notes": ["A Bader charge is not an oxidation state: in a salt it's usually smaller, and in an alloy it also counts how the atoms share the space.", "Our own script averages the atoms' charges, and gives any maximum of the density on a bond between two like atoms of a non-metal or metalloid to those atoms.", "Electrons between the atoms, as in an electride, count as an atom's unless the density has a maximum there."], "values": {"mean_charges_e": {"Pd": 0.46, "S": -0.17}, "mean_basin_volumes_Å3": {"Pd": 15.4, "S": 19.4}}, "structure": {"cell": {"a": 8.406, "c": 9.888}, "sites": [["Pd", "9d", 0.5, 0, 0.5], ["S", "6c", 0, 0, 0.101], ["S", "18f", 0.0361, 0.2705, 0.3681]], "relaxed_in": "r²SCAN", "starting_structure": "a calculated one from the Alexandria database"}, "ground_state": {"method": "r²SCAN", "program": "our DFT code", "energy_above_hull_meV_per_atom": 57, "magnetic_order": "none"}, "run_times": {"this_property": ["Our DFT code, r²SCAN single point with Bader charges (11 atoms, 432 k-points): 8 s on 16 vCPUs (AMD EPYC)."]}}